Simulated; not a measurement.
{"material": "amorphous C₇₀Si₃₀ at 2.826 g/cm³", "family": "covalent amorphous films", "design": {"base": "C", "second": "Si", "second_percent": 30, "third": null, "third_percent": 0, "fourth": null, "fourth_percent": 0, "packing": 101}, "nominal_atomic_percent": {"C": 70.0, "Si": 30.0}, "method": "One cell of this glass, which learned potentials quenched from the melt and DFT then relaxed. One cell's values scatter about the glass's. Springs hindered gas molecules from forming while it was hot, and where there is Si they also hinder any O from bonding to C or H. The density is an input. So fast a quench leaves far more dangling bonds than a real film has, and the composition may really crystallise or unmix. VASP then calculated the cells in r²SCAN+rVV10 at one k-point, without spin. A cell counts as relaxed if no force is over 0.15 eV/Å. A learned potential proposes how the ions follow a strain or a field, and directions in which it slides are pinned. That can leave one cell's modulus a fifth too high. The moduli are Voigt's averages, an upper bound. Neighbours are counted within 0.4 Å of the sum of their covalent radii but not across four-membered rings, and their means are over the atoms other than hydrogen. The mean bond length averages each kind of bond's median, and leaves out bonds to hydrogen. The formation energy is from the elements' crystals and molecules, whose runs had their own cutoff and k-meshes, with no correction. The electrons' responses are plain r²SCAN's. The spectrum is of independent electrons on a finer mesh, with the empty bands raised by HSE06's shift. The index is at 633 nm, from ε∞ in a finite field, with that spectrum's dispersion. A defect's absorption can pull a cell's index below √ε∞.", "check_against_measurements": {"summary": "Against measurements on deposited films, at their measured densities, this method's mean error, and its root-mean-square error in a change, were: Young's modulus 15% high and 31% (9 cases, and 4 with no value); index 31% high and 76% (10 cases, and 7 with no value); dielectric constant κ 4% low and 23% (13 cases, and 1 with no value). Over amorphous materials of all sorts, they were 1% high and 2% for 50 bond lengths, and 1% high and 13% for 53 coordination numbers. The index did no better than predicting no change. No formation energy or thermal conductivity was compared.", "properties": {"Young's modulus": {"bar": "missed, with an error in a change of 31%, against a bar of 22% and 143% for predicting no change", "least_change_taken_as_resolved": "37%"}, "dielectric constant κ": {"bar": "missed, with an error in a change of 23%, against a bar of 15% and 40% for predicting no change", "least_change_taken_as_resolved": "27%"}, "mean bond length": {"bar": "missed, with an error in a change of 2.7% among films, against a bar of 2% and 22% for predicting no change", "least_change_taken_as_resolved": "4%"}, "mean coordination number": {"bar": "missed, with an error in a change of 13% (15% among films), against a bar of 10% and 69% for predicting no change", "least_change_taken_as_resolved": "17%"}}, "failed": {"refractive index": "an error in a change of 76%, against a bar of 3.5% and 18% for predicting no change"}}, "atoms_in_the_cell": {"C": 70, "Si": 30}, "density_g_per_cm3": 2.826, "youngs_modulus_gpa": 343.255, "mean_coordination": 3.8, "mean_bond_length_angstrom": 1.783, "formation_energy_ev_per_atom": 0.487, "pressure_gpa": -7.07, "bulk_modulus_gpa": 177.609, "shear_modulus_gpa": 145.707, "electronic_dielectric_constant": 8.866, "hse06_gap_between_levels_at_gamma_ev": 1.074, "failures": ["It gave no ions' response. The learned potential, which proposes the ions' moves, kept sliding into other minima."], "structure_from_the_learned_potential": {"cubic_cell_side_angstrom": 9.964, "positions_angstrom": {"C": [[3.445, 1.568, 3.673], [4.006, 7.803, 5.443], [7.92, 2.473, 1.417], [2.154, 9.452, 1.444], [7.314, 5.116, 2.002], [7.157, 9.218, 2.879], [2.481, 2.726, 1.655], [4.625, 2.187, 3.439], [4.352, 8.713, 8.163], [5.589, 0.028, 9.925], [0.851, 0.388, 7.865], [4.218, 1.106, 6.436], [6.483, 5.028, 3.331], [1.239, 7.843, 3.946], [8.026, 3.95, 8.379], [6.705, 8.138, 5.191], [9.136, 2.413, 2.315], [7.795, 5.96, 9.702], [5.573, 0.998, 6.098], [1.244, 5.979, 7.456], [8.292, 9.682, 9.948], [1.51, 3.194, 6.758], [8.706, 3.09, 4.768], [7.809, 4.474, 9.654], [0.996, 8.453, 1.038], [6.769, 8.528, 8.231], [6.266, 0.622, 4.787], [4.0, 4.314, 7.775], [1.13, 3.577, 8.214], [0.429, 5.524, 1.517], [9.442, 3.457, 3.354], [7.297, 3.852, 0.989], [5.158, 5.716, 0.664], [5.055, 3.25, 8.611], [1.614, 5.63, 6.195], [0.68, 7.827, 9.567], [6.001, 1.791, 3.821], [2.771, 5.329, 3.698], [5.238, 0.725, 1.214], [0.351, 5.03, 8.256], [3.217, 8.852, 6.175], [8.07, 8.207, 7.477], [4.742, 7.752, 2.155], [5.062, 5.361, 3.234], [9.856, 1.218, 2.356], [8.882, 4.839, 7.516], [8.532, 8.64, 2.989], [3.141, 0.596, 9.122], [5.538, 8.281, 7.571], [2.958, 8.709, 7.602], [4.464, 6.174, 2.038], [4.16, 5.018, 4.218], [6.684, 1.416, 6.869], [2.125, 2.2, 3.183], [2.634, 3.382, 7.75], [9.237, 1.814, 5.45], [3.351, 0.19, 4.198], [2.242, 9.896, 8.202], [4.345, 9.595, 9.286], [1.039, 1.147, 3.175], [6.162, 6.11, 6.374], [2.966, 5.866, 2.249], [3.208, 0.233, 5.677], [6.251, 9.182, 4.158], [1.189, 4.262, 5.733], [6.832, 6.232, 0.954], [5.553, 7.577, 6.208], [8.922, 6.02, 4.508], [6.813, 9.122, 9.664], [8.059, 8.638, 5.935]], "Si": [[0.886, 1.446, 6.22], [8.24, 1.6, 9.715], [5.453, 3.88, 0.402], [9.302, 4.599, 5.704], [0.444, 1.94, 9.021], [7.098, 6.282, 4.697], [3.956, 9.138, 1.187], [3.66, 5.625, 9.264], [1.987, 1.231, 0.593], [6.509, 8.025, 1.48], [4.333, 2.447, 1.663], [9.318, 7.861, 4.461], [6.714, 3.387, 4.582], [1.85, 9.51, 3.363], [5.009, 4.635, 6.018], [9.765, 6.087, 9.839], [6.785, 2.573, 8.185], [2.181, 4.594, 1.086], [2.446, 6.722, 4.935], [1.38, 6.997, 2.197], [7.912, 0.617, 5.773], [3.8, 1.988, 8.008], [6.752, 1.097, 2.261], [9.058, 5.165, 2.769], [4.532, 8.683, 3.842], [7.62, 6.33, 7.767], [9.488, 8.991, 8.569], [9.371, 9.437, 1.595], [1.468, 3.829, 3.947], [2.093, 7.239, 8.475]]}}, "structure_relaxed_by_dft": {"cubic_cell_side_angstrom": 9.964, "positions_angstrom": {"C": [[3.369, 1.525, 3.713], [4.1, 7.78, 5.516], [7.883, 2.487, 1.372], [2.099, 9.503, 1.544], [7.274, 5.122, 1.959], [7.095, 9.376, 2.86], [2.384, 2.697, 1.744], [4.559, 2.143, 3.45], [4.376, 8.777, 8.141], [5.646, 0.052, 9.901], [0.901, 0.395, 7.893], [4.301, 0.99, 6.504], [6.473, 5.045, 3.32], [1.156, 7.839, 3.892], [8.057, 3.939, 8.365], [6.729, 8.174, 5.147], [9.101, 2.377, 2.266], [7.761, 5.999, 9.657], [5.668, 0.991, 6.106], [1.259, 5.972, 7.488], [8.298, 9.709, 9.865], [1.562, 3.186, 6.754], [8.882, 3.009, 4.649], [7.782, 4.498, 9.609], [0.947, 8.47, 1.043], [6.797, 8.707, 8.12], [6.295, 0.649, 4.767], [4.013, 4.302, 7.802], [1.152, 3.559, 8.228], [0.42, 5.529, 1.484], [9.452, 3.461, 3.28], [7.262, 3.868, 0.947], [5.143, 5.743, 0.661], [5.083, 3.244, 8.622], [1.646, 5.669, 6.229], [0.665, 7.841, 9.573], [5.959, 1.814, 3.826], [2.756, 5.427, 3.756], [5.24, 0.743, 1.212], [0.37, 5.013, 8.257], [2.949, 8.669, 6.15], [8.1, 8.256, 7.395], [4.787, 7.692, 2.281], [5.03, 5.313, 3.24], [9.71, 1.148, 2.392], [8.881, 4.859, 7.476], [8.312, 8.375, 2.812], [3.135, 0.561, 9.201], [5.555, 8.364, 7.524], [2.99, 8.711, 7.637], [4.443, 6.158, 2.071], [4.136, 5.036, 4.246], [6.851, 1.474, 6.762], [2.052, 2.211, 3.297], [2.675, 3.372, 7.759], [9.693, 1.546, 4.946], [3.265, 0.166, 4.253], [2.274, 9.861, 8.258], [4.367, 9.562, 9.338], [0.663, 1.15, 3.577], [6.189, 6.158, 6.379], [2.953, 5.878, 2.272], [3.072, 0.243, 5.75], [6.231, 9.244, 4.154], [1.242, 4.292, 5.755], [6.753, 6.233, 0.881], [5.57, 7.643, 6.189], [8.901, 5.948, 4.482], [6.854, 9.382, 9.426], [8.108, 8.644, 5.835]], "Si": [[1.239, 1.337, 6.221], [8.256, 1.628, 9.688], [5.406, 3.866, 0.432], [9.339, 4.546, 5.675], [0.463, 1.948, 9.017], [7.084, 6.287, 4.671], [3.991, 9.127, 1.274], [3.662, 5.611, 9.303], [1.923, 1.225, 0.668], [6.663, 7.851, 1.892], [4.263, 2.425, 1.692], [9.286, 7.78, 4.388], [6.77, 3.365, 4.581], [1.714, 9.55, 3.438], [4.996, 4.69, 6.028], [9.737, 6.099, 9.823], [6.828, 2.585, 8.149], [2.155, 4.589, 1.153], [2.412, 6.941, 5.067], [1.367, 7.007, 2.19], [8.058, 0.624, 5.571], [3.85, 1.949, 8.047], [6.736, 1.166, 2.256], [9.034, 5.154, 2.721], [4.499, 8.679, 3.929], [7.657, 6.356, 7.698], [9.51, 8.996, 8.526], [9.269, 9.38, 1.556], [1.525, 3.904, 3.962], [2.097, 7.223, 8.539]]}}, "run_times": ["melt and quenches on learned NEPs in LAMMPS, and an anneal on PET-MAD-S 1.6, 6 runs (100 atoms): 2,993 to 3,253 s each on 4 vCPUs (Intel Xeon).", "r²SCAN+rVV10 relaxation in VASP, 3 runs (100 atoms): 482 to 1,133 s each on 16 vCPUs (AMD EPYC).", "r²SCAN response to a field in VASP, 2 runs (100 atoms): 1,587 to 1,639 s each on 16 vCPUs (AMD EPYC).", "r²SCAN+rVV10 force constants in VASP, with no result: 353 s on 16 vCPUs (AMD EPYC).", "r²SCAN+rVV10 elastic constants in VASP, 3 runs (100 atoms): 617 to 1,255 s each on 16 vCPUs (AMD EPYC).", "HSE06 levels in VASP, 3 runs (100 atoms): 62 to 104 s each on 16 vCPUs (AMD EPYC, Intel Xeon).", "r²SCAN optical spectrum in VASP, 3 runs (100 atoms): 284 to 450 s each on 16 vCPUs (AMD EPYC, Intel Xeon).", "r²SCAN+rVV10 force constants in VASP (100 atoms): 654 s on 16 vCPUs (AMD EPYC).", "r²SCAN response to a field in VASP, with no result: 62 s on 16 vCPUs (AMD EPYC)."]}